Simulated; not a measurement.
{"formula": "HgZnTe2", "space_group": "P-4m2", "property": "band gap", "method": {"name": "HSE06, without phonons or spin–orbit coupling, but for the values that name the coupling", "program": "dft"}, "notes": ["The change that spin–orbit coupling makes to the gap is from HSE06 made self-consistent with it.", "In our tests on 16 gaps under 4 eV, HSE06 with the coupling was 0.2 eV narrower than measured on average, and it can be 1 eV narrower in an ionic crystal.", "The remaining notes are on the crystal's structure and ground state.", "The ground state's two gaps alone don't show whether spin–orbit coupling has inverted the bands."], "values": {"band_gap_eV": 0.97, "gap_type": "direct", "valence_top_at": "Γ", "conduction_bottom_at": "Γ", "least_direct_gap_eV": 0.97, "band_gap_with_spin_orbit_eV": 0.67, "least_direct_gap_with_spin_orbit_eV": 0.67}, "structure": {"cell": {"a": 4.439, "c": 6.341}, "sites": [["Hg", "1a", 0, 0, 0], ["Zn", "1c", 0.5, 0.5, 0.5], ["Te", "2g", 0, 0.5, 0.2717]], "relaxed_in": "r²SCAN+rVV10", "starting_structure": "a calculated one from the Materials Project"}, "ground_state": {"method": "r²SCAN+rVV10", "program": "dft", "energy_above_hull_meV_per_atom": 11, "band_gap_eV": 0.51, "band_gap_with_spin_orbit_eV": 0.26, "magnetic_order": "none"}, "notes_on_the_results": {"notes": ["The remaining notes are on the crystal's structure and ground state.", "Another structure of this formula, one built by analogy in space group I-42d, lies 8 meV per atom below the crystal."], "on_the_method": {"known_error": "In our tests on 27 semiconductors to which it gave under 1 eV, HSE06 missed the measured gap by 0.2 eV on average."}}, "run_times": {"this_property": ["HSE06 single point (4 atoms, 108 k-points): 11 s on 16 vCPUs (AMD EPYC).", "HSE06+SOC single point (4 atoms, 108 k-points): 33 s on 16 vCPUs (AMD EPYC).", "HSE06+SOC single point with band energies (4 atoms, 108 k-points, bands at 3 k-points): 2.1 min on 16 vCPUs (AMD EPYC).", "Together these used 46 vCPU-minutes."]}}